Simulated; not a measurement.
{"material": "amorphous Hf₆₉Nb₂₅Bi₆ oxide", "family": "optical oxide films and glasses", "design": {"base": "Hf", "second": "Bi", "second_percent": 6, "third": "Nb", "third_percent": 25, "fourth": null, "fourth_percent": 0}, "nominal_atomic_percent": {"Bi": 1.94, "Hf": 22.29, "Nb": 8.08, "O": 67.69}, "method": "One cell of this glass, which learned potentials quenched from the melt and DFT then relaxed. One cell's values scatter about the glass's. Springs kept the hot anions from pairing. So fast a quench leaves more disorder than a real glass has, and the composition may really crystallise or unmix. VASP then calculated the cells in r²SCAN+rVV10 at one k-point, without spin. A cell counts as relaxed if no force is over 0.15 eV/Å. A learned potential proposes how the ions follow a strain or a field, and directions in which it slides are pinned. That can leave one cell's modulus a fifth too high. The moduli are Voigt's averages, an upper bound. Neighbours are counted within 1.32 times the cation's usual distance to its three nearest anions, and their means are over the cations. The mean bond length averages each kind of bond's median. The formation energy is from the elements' crystals and molecules, whose runs had their own cutoff and k-meshes, with no correction. The electrons' responses are plain r²SCAN's. The spectrum is of independent electrons on a finer mesh, with the empty bands raised by HSE06's shift. Tauc's line is fitted where α is 30,000 to 200,000 per cm, and no gap is given where it ends well below the cells' lowest transitions. The index is at 633 nm, from ε∞ in a finite field, with that spectrum's dispersion.", "check_against_measurements": {"summary": "Against measurements on dense films and bulk glasses of oxides and oxynitrides, this method's mean error, and its root-mean-square error in a change, were: density 1% low and 5% (45 cases); Young's modulus 18% low and 21% (29 cases); index 1% high and 3% (34 cases); dielectric constant κ 3% low and 37% (76 cases); Tauc gap 13% low and 23% (31 cases, and 1 with no value). Over amorphous materials of all sorts, they were 1% high and 2% for 50 bond lengths, and 1% high and 13% for 53 coordination numbers. No formation energy or thermal conductivity was compared.", "properties": {"density": {"bar": "met", "least_change_taken_as_resolved": "12%"}, "Young's modulus": {"bar": "missed, with an error in a change of 21% (23% among films), against a bar of 11% and 64% for predicting no change", "least_change_taken_as_resolved": "26%"}, "refractive index": {"bar": "missed, with an error in a change of 4.1% among films, against a bar of 3.5% and 19% for predicting no change", "least_change_taken_as_resolved": "7%"}, "dielectric constant κ": {"bar": "missed, with an error in a change of 37% (45% among films), against a bar of 15% and 90% for predicting no change", "least_change_taken_as_resolved": "57%"}, "Tauc gap": {"bar": "missed, with an error in a change of 23%, against a bar of 9% and 39% for predicting no change", "least_change_taken_as_resolved": "26%"}, "mean bond length": {"bar": "missed, with an error in a change of 2.7% among films, against a bar of 2% and 22% for predicting no change", "least_change_taken_as_resolved": "4%"}, "mean coordination number": {"bar": "missed, with an error in a change of 13% (15% among films), against a bar of 10% and 69% for predicting no change", "least_change_taken_as_resolved": "17%"}}}, "atoms_in_the_cell": {"Bi": 2, "Hf": 22, "Nb": 8, "O": 67}, "density_g_per_cm3": 7.914, "youngs_modulus_gpa": 114.953, "mean_coordination": 6.281, "mean_bond_length_angstrom": 2.093, "formation_energy_ev_per_atom": -3.371, "static_dielectric_constant": 19.225, "refractive_index": 2.127, "tauc_gap_ev": 4.406, "bulk_modulus_gpa": 90.924, "shear_modulus_gpa": 44.58, "electronic_dielectric_constant": 4.355, "hse06_gap_between_levels_at_gamma_ev": 4.231, "failures": [], "structure_from_the_learned_potential": {"cubic_cell_side_angstrom": 10.911, "positions_angstrom": {"Bi": [[8.244, 9.555, 0.355], [1.796, 5.302, 0.089]], "Hf": [[5.37, 10.263, 3.988], [10.468, 4.488, 8.367], [6.266, 4.534, 3.762], [2.946, 8.08, 4.898], [7.544, 3.319, 8.314], [9.931, 10.757, 5.206], [4.547, 0.061, 10.295], [9.571, 9.014, 7.931], [7.501, 6.715, 8.404], [9.428, 6.097, 5.601], [5.032, 0.841, 6.957], [4.524, 8.203, 8.656], [6.832, 8.501, 5.946], [2.78, 1.425, 4.629], [0.197, 7.991, 2.686], [4.628, 5.385, 7.052], [1.543, 7.151, 7.645], [5.261, 6.872, 0.726], [7.795, 7.23, 2.818], [0.754, 10.263, 10.135], [1.793, 10.251, 6.726], [10.098, 2.321, 0.018]], "Nb": [[4.621, 3.404, 10.089], [6.546, 1.678, 1.367], [9.132, 2.878, 5.112], [2.169, 2.039, 8.694], [0.287, 0.932, 2.555], [2.938, 9.051, 1.344], [9.511, 6.18, 0.135], [1.456, 4.98, 4.929]], "O": [[6.761, 8.128, 1.213], [7.441, 3.009, 4.595], [3.313, 7.157, 1.226], [9.373, 2.774, 9.011], [1.013, 8.893, 0.824], [9.772, 1.527, 3.814], [0.961, 0.619, 5.159], [4.572, 4.965, 0.155], [10.597, 0.311, 0.877], [1.057, 3.213, 7.779], [1.52, 6.347, 3.722], [8.252, 5.611, 1.222], [2.128, 8.688, 3.114], [6.488, 4.958, 7.865], [8.783, 7.672, 9.985], [10.642, 4.31, 10.627], [4.194, 1.58, 8.956], [2.121, 0.956, 2.77], [3.273, 6.591, 8.638], [7.159, 8.801, 3.9], [4.956, 10.208, 8.399], [8.701, 5.268, 9.315], [2.567, 3.154, 10.23], [2.67, 10.656, 0.211], [6.495, 3.107, 10.004], [10.546, 9.96, 3.338], [3.21, 10.183, 5.076], [6.125, 10.39, 5.948], [6.075, 3.248, 2.258], [8.327, 1.934, 0.861], [4.681, 1.87, 0.516], [10.538, 4.331, 4.591], [9.669, 10.199, 9.59], [0.748, 8.689, 8.726], [0.77, 5.962, 9.201], [5.949, 6.978, 9.715], [4.054, 3.937, 8.29], [7.986, 5.526, 4.048], [9.075, 1.451, 6.234], [5.51, 7.284, 7.175], [0.491, 5.558, 6.575], [0.233, 6.355, 1.228], [9.332, 7.959, 1.581], [9.046, 4.183, 6.748], [6.42, 0.086, 0.013], [4.347, 8.829, 10.647], [9.758, 7.023, 7.508], [5.915, 6.16, 2.561], [0.676, 1.466, 9.812], [2.945, 1.357, 6.755], [4.764, 1.248, 4.769], [4.918, 8.28, 4.767], [5.057, 4.664, 5.288], [1.109, 8.399, 5.87], [10.721, 10.47, 7.065], [8.818, 9.271, 5.942], [2.094, 0.002, 8.63], [4.312, 9.885, 2.304], [3.088, 8.638, 7.2], [6.605, 0.482, 2.761], [0.134, 2.638, 1.804], [2.856, 6.158, 5.984], [6.48, 2.038, 7.337], [7.51, 8.739, 8.004], [2.394, 3.441, 4.539], [7.662, 6.668, 6.256], [9.774, 7.282, 4.031]]}}, "structure_relaxed_by_dft": {"cubic_cell_side_angstrom": 10.893, "positions_angstrom": {"Bi": [[8.245, 9.581, 0.38], [1.823, 5.283, 0.099]], "Hf": [[5.413, 10.25, 3.958], [10.451, 4.492, 8.355], [6.251, 4.514, 3.759], [2.951, 8.074, 4.903], [7.544, 3.312, 8.295], [9.904, 10.749, 5.207], [4.535, 0.054, 10.264], [9.548, 9.005, 7.931], [7.484, 6.703, 8.405], [9.408, 6.087, 5.595], [5.026, 0.837, 6.929], [4.511, 8.193, 8.646], [6.813, 8.478, 5.946], [2.779, 1.409, 4.602], [0.194, 7.971, 2.688], [4.607, 5.38, 7.057], [1.521, 7.14, 7.63], [5.259, 6.87, 0.735], [7.788, 7.206, 2.812], [0.76, 10.257, 10.117], [1.793, 10.234, 6.718], [10.107, 2.318, 0.013]], "Nb": [[4.624, 3.393, 10.063], [6.546, 1.687, 1.324], [9.097, 2.882, 5.088], [2.184, 2.044, 8.66], [0.287, 0.924, 2.565], [2.923, 9.042, 1.355], [9.499, 6.184, 0.144], [1.459, 4.97, 4.923]], "O": [[6.759, 8.129, 1.219], [7.385, 2.978, 4.603], [3.308, 7.144, 1.238], [9.365, 2.775, 9.006], [1.0, 8.881, 0.832], [9.732, 1.529, 3.804], [0.953, 0.61, 5.113], [4.582, 4.964, 0.137], [10.586, 0.311, 0.875], [1.054, 3.218, 7.764], [1.496, 6.332, 3.708], [8.229, 5.602, 1.222], [2.116, 8.678, 3.121], [6.453, 4.945, 7.886], [8.79, 7.686, 9.96], [10.643, 4.308, 10.61], [4.202, 1.577, 8.924], [2.131, 0.945, 2.744], [3.263, 6.571, 8.626], [7.153, 8.787, 3.893], [4.935, 10.185, 8.367], [8.687, 5.26, 9.312], [2.568, 3.136, 10.229], [2.662, 10.638, 0.211], [6.498, 3.062, 9.999], [10.506, 9.945, 3.323], [3.196, 10.164, 5.079], [6.122, 10.372, 5.932], [6.072, 3.249, 2.227], [8.334, 1.917, 0.845], [4.667, 1.858, 0.501], [10.512, 4.319, 4.601], [9.651, 10.213, 9.575], [0.743, 8.689, 8.708], [0.766, 5.966, 9.194], [5.936, 6.981, 9.709], [4.007, 3.907, 8.264], [7.97, 5.498, 4.057], [9.089, 1.476, 6.241], [5.495, 7.265, 7.17], [0.483, 5.551, 6.562], [0.243, 6.34, 1.237], [9.323, 7.929, 1.567], [9.011, 4.192, 6.752], [6.411, 0.077, 10.876], [4.321, 8.812, 10.626], [9.746, 7.01, 7.499], [5.907, 6.145, 2.561], [0.685, 1.465, 9.783], [2.931, 1.353, 6.735], [4.761, 1.235, 4.747], [4.919, 8.264, 4.768], [5.041, 4.673, 5.286], [1.096, 8.377, 5.859], [10.708, 10.459, 7.054], [8.8, 9.258, 5.948], [2.114, 0.006, 8.618], [4.31, 9.87, 2.306], [3.072, 8.612, 7.18], [6.62, 0.481, 2.723], [0.141, 2.636, 1.814], [2.843, 6.146, 5.98], [6.478, 2.026, 7.325], [7.482, 8.724, 7.997], [2.383, 3.421, 4.539], [7.648, 6.651, 6.261], [9.73, 7.271, 4.012]]}}, "run_times": ["melt and quench on the learned potential PET-MAD-S 1.6 (with VASP's single points, to correct its pressure), 6 runs (99 atoms): 6,188 to 8,534 s each on 4 vCPUs (AMD EPYC).", "r²SCAN+rVV10 relaxation in VASP, 6 runs (99 atoms): 338 to 886 s each on 16 vCPUs (AMD EPYC, Intel Xeon).", "r²SCAN response to a field in VASP, 4 runs (99 atoms): 2,414 to 3,057 s each on 16 vCPUs (AMD EPYC).", "r²SCAN response to a field in VASP (again, by damped steps, as the Born charges had missed their sum rule), 2 runs (99 atoms): 4,885 to 5,458 s each on 16 vCPUs (AMD EPYC).", "r²SCAN+rVV10 force constants in VASP, 4 runs (99 atoms): 699 to 1,192 s each on 16 vCPUs (AMD EPYC, Intel Xeon).", "r²SCAN+rVV10 elastic constants in VASP, 6 runs (99 atoms): 934 to 2,097 s each on 16 vCPUs (AMD EPYC, Intel Xeon).", "HSE06 levels in VASP, 4 runs (99 atoms): 186 to 452 s each on 16 vCPUs (AMD EPYC, Intel Xeon).", "r²SCAN optical spectrum in VASP, 4 runs (99 atoms): 591 to 885 s each on 16 vCPUs (AMD EPYC, Intel Xeon)."]}